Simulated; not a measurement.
{"formula": "CaCu3MnRu3O12", "space_group": "R-3", "property": "magnetic ground state among collinear orders", "method": {"name": "r²SCAN+U (U = 3 eV on Cu and 1.7 eV on Mn)", "program": "dft", "known_error": "On oxides and halides with a U in our tests, it told rightly whether a magnet has a net moment or is an antiferromagnet in 158 of 184, missed measured ordered moments by 0.3 μB on average, and gave an order to 10 of 11 that really have none. Its competing phases and elements may have used any of our builds. Put on one zero, their energies agreed within 0.13 meV per atom in nine of ten, but about one magnetic run in fifty ended in another state."}, "notes": ["The moments are spins alone, and a site's is that within a sphere whose radius is about 0.4 of its atom's shortest bond. That holds only a third to three quarters of a 4d or 5d ion's spin.", "A label such as O1 counts that element's sites, in the structure's order.", "The polarisation is averaged over about 0.1 eV."], "caution": "Some of these results are doubtful; see the notes after them.", "structure": {"cell": {"a": 10.486, "c": 6.442}, "sites": [["Ca", "3a", 0, 0, 0], ["Cu", "9e", 0.5, 0, 0], ["Mn", "3b", 0, 0, 0.5], ["Ru", "9d", 0.5, 0, 0.5], ["O", "18f", 0.0165, 0.1643, 0.6818], ["O", "18f", 0.0442, 0.2611, 0.0874]], "relaxed_in": "r²SCAN+U (U = 3 eV on Cu and 1.7 eV on Mn)", "starting_structure": "a calculated one from the Materials Project"}, "values": {"magnetic_order": "ferrimagnetic", "kind_of_order_is_decided_in_this_method": false, "net_moment_μB_per_formula_unit": 0.0, "site_moments_μB": {"Cu": 0.57, "Mn": 3.55, "Ru": -1.13, "O1": -0.09, "O2": -0.08}, "spin_polarisation_at_fermi_level_percent": 100, "whole_band_gap_of_the_insulating_spin_eV": 1.21, "list_of_orders": [{"order": "parallel spins on Cu and Mn with Ru opposed", "energy_meV_per_magnetic_atom": -110}, {"order": "spins opposed in half of the Cu–Mn pairs at 3.21 Å, half of the Cu–Ru pairs at 3.21 Å, all of the Mn–Ru pairs at 3.71 Å and all of the Ru–Ru pairs at 3.71 Å", "energy_meV_per_magnetic_atom": -61}, {"order": "Cu and Ru opposed to Mn (spins opposed in all of the Cu–Mn pairs at 3.21 Å, none of the Cu–Ru pairs at 3.21 Å, all of the Mn–Ru pairs at 3.71 Å and none of the Ru–Ru pairs at 3.71 Å)", "energy_meV_per_magnetic_atom": -59}, {"order": "Cu opposed to Mn (spins opposed in all of the Cu–Mn pairs at 3.21 Å, all of the Cu–Ru pairs at 3.21 Å, none of the Mn–Ru pairs at 3.71 Å and none of the Ru–Ru pairs at 3.71 Å)", "energy_meV_per_magnetic_atom": -48}, {"order": "parallel spins", "energy_meV_per_magnetic_atom": 0}]}, "ground_state": {"method": "r²SCAN+U", "program": "dft", "energy_above_hull_meV_per_atom": 17}, "notes_on_the_results": {"notes": ["By their coarse meshes of k-points, the list's energies can be several meV off.", "Spins are opposed in all of the Cu–Ru pairs at 3.21 Å and in none of the Cu–Cu pairs at 3.71 Å.", "This is the lowest state found from 33 collinear starts. The list's distances and energies, per Cu or Mn or Ru atom, are from rougher runs with fewer k-points, on one structure close to the final one. With the two compared states relaxed and with the full k-points, the best other state whose large spins aren't parallel (spins opposed in 1/3 of the Cu–Mn pairs at 3.21 Å, 2/3 of Cu–Ru at 3.21 Å, all of Mn–Ru at 3.71 Å and none of Ru–Ru at 3.71 Å) lies 4.6 meV per Cu or Mn or Ru atom higher. The list leaves out further states, from −6.5 up.", "The electrons with a U may settle in several states, and this is the lowest that a search found in this cell.", "It is a half-metal, with its gap in the spin of the negative moments.", "The crystal comes out as a metal with its U, which suits insulators: a U favours moments, and an order of charges or orbitals that would open a gap can be missed.", "The ground state leaves out spin–orbit coupling, which is strong on Ru, and can change or remove the moments, and with them the order and any gap."]}}